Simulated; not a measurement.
{"formula": "Fe6OF11", "space_group": "P1", "property": "relaxed structure and formation energy", "method": {"name": "r²SCAN+U (U = 2.5 eV on Fe)", "program": "dft", "known_error": "On oxides and halides with a U in our tests, it missed measured formation enthalpies by 0.03 eV per atom and volumes by 1% on average. Its competing phases and elements may have used any of our builds. Put on one zero, their energies agreed within 0.13 meV per atom in nine of ten, but about one magnetic run in fifty ended in another state."}, "notes": ["A learned potential took the relaxation's first steps, and DFT finished it. No distortion of lower symmetry was looked for, except any that an order of spins or orbitals brings, so the crystal may be unstable against one.", "The hull is built from a list of measured and predicted phases of these elements, in the same method. Most of those were relaxed by a learned potential and then loosely by DFT, which in a few left the potential's cell as it was.", "The energies of the metals with a U, and of O₂, F₂ and Cl₂, each have a shift that is fitted to measured formation enthalpies.", "In our tests on fluorides of Cr and Co, the method favoured the metal's higher valence by about 0.2 eV per metal atom, which bears on the energy above the hull.", "A label such as Fe1 counts that element's sites, in the structure's order.", "The formation energy is relative to Fe's fitted energy, O₂'s fitted energy and F₂'s fitted energy.", "In our tests on five chlorides and bromides, the gap in r²SCAN with a U was up to 1.5 eV too narrow. We have tested no fluoride, whose gap may be several eV too narrow.", "r²SCAN+U can choose the wrong magnetic order, or give one to a crystal that really has none."], "caution": "Some of these results are doubtful; see the notes after them.", "values": {"formation_energy_eV_per_atom": -2.444, "energy_above_hull_meV_per_atom": 23, "band_gap_eV": 1.22, "density_g_per_cm3": 4.3, "volume_Å3_per_atom": 12.01, "magnetic_order": "ferrimagnetic", "kind_of_order_is_decided_in_this_method": true, "net_moment_μB_per_formula_unit": 1.0, "dimensions_of_bonding": 3, "is_polar": true, "nearest_neighbours_Å": {"Fe–O": 1.82, "Fe–F": 1.98}, "neighbours": {"Fe1 and Fe6": "1 O at 1.82 to 1.91 Å and 5 F at 1.98 to 2.17 Å [FeOF₅ octahedron, uneven bonds, angles 78 to 104°]", "Fe2": "5 F at 2.00 to 2.22 Å and 1 O at 2.06 Å [FeF₅O octahedron, uneven bonds, angles 74 to 110°]", "Fe3, Fe4 and Fe5": "6 F at 1.98 to 2.17 Å [FeF₆ octahedron, angles 75 to 108°]", "O": "3 Fe (1 at 1.82, 1 at 1.91 and 1 at 2.06 Å)", "F1, F3, F4, F5, F6, F7, F8, F9, F10 and F11": "3 Fe at 1.98 to 2.22 Å", "F2": "3 Fe (1 at 2.09 and 2 at 2.15 Å)"}, "shortest_distances_of_other_pairs_Å": {"Fe–Fe": 3.06}, "lowest_mixture_of_other_formulas": [{"formula": "FeF2", "space_group": "P4_2/mnm", "share_of_atoms": 0.833, "formation_energy_eV_per_atom": -2.537, "structure_is_from": "the Materials Project"}, {"formula": "Fe2O3", "space_group": "R-3c", "share_of_atoms": 0.093, "formation_energy_eV_per_atom": -1.703, "structure_is_from": "the Materials Project"}, {"formula": "FeF3", "space_group": "R-3c", "share_of_atoms": 0.074, "formation_energy_eV_per_atom": -2.638, "structure_is_from": "the Materials Project"}], "energy_above_that_mixture_meV_per_atom": 23}, "structure": {"cell": {"a": 4.712, "b": 5.72, "c": 8.026, "alpha": 88.95, "beta": 89.67, "gamma": 89.43}, "sites": [["Fe", "1a", 0, 0, 0], ["Fe", "1a", 0.0052, 0.3119, 0.6856], ["Fe", "1a", 0.0273, 0.6422, 0.3323], ["Fe", "1a", 0.5164, 0.1481, 0.3422], ["Fe", "1a", 0.5247, 0.8058, 0.6715], ["Fe", "1a", 0.5325, 0.4645, -0.0001], ["O", "1a", 0.8201, 0.2588, 0.9159], ["F", "1a", 0.2117, 0.3413, 0.4432], ["F", "1a", 0.221, 0.6928, 0.0918], ["F", "1a", 0.2261, 0.9948, 0.7866], ["F", "1a", 0.3059, 0.1727, 0.1116], ["F", "1a", 0.3215, 0.8415, 0.4358], ["F", "1a", 0.325, 0.5063, 0.7673], ["F", "1a", 0.7086, 0.4546, 0.2454], ["F", "1a", 0.7248, 0.1053, 0.5706], ["F", "1a", 0.7358, 0.7721, 0.9057], ["F", "1a", 0.8212, 0.9522, 0.227], ["F", "1a", 0.826, 0.6126, 0.5691]], "relaxed_in": "r²SCAN+U (U = 2.5 eV on Fe)", "before_relaxation": {"source": "a calculated one from the Alexandria database", "space_group": "P1", "cell": {"a": 4.804, "b": 5.81, "c": 8.116, "alpha": 88.25, "beta": 89.8, "gamma": 89.59}, "sites": [["Fe", "1a", 0, 0, 0], ["Fe", "1a", 0.0043, 0.3139, 0.6851], ["Fe", "1a", 0.0231, 0.6446, 0.3337], ["Fe", "1a", 0.5131, 0.1498, 0.3419], ["Fe", "1a", 0.5235, 0.8086, 0.6718], ["Fe", "1a", 0.5275, 0.4682, 0.0009], ["O", "1a", 0.8231, 0.2582, 0.9137], ["F", "1a", 0.2096, 0.344, 0.4439], ["F", "1a", 0.2142, 0.6979, 0.0931], ["F", "1a", 0.2231, 0.9986, 0.7857], ["F", "1a", 0.3037, 0.1745, 0.1112], ["F", "1a", 0.3199, 0.8441, 0.4361], ["F", "1a", 0.3233, 0.5103, 0.7675], ["F", "1a", 0.7063, 0.4547, 0.245], ["F", "1a", 0.7224, 0.1069, 0.5695], ["F", "1a", 0.7332, 0.7754, 0.9059], ["F", "1a", 0.8197, 0.9533, 0.2264], ["F", "1a", 0.8236, 0.6135, 0.5693]]}}, "notes_on_the_results": {"notes": ["Through their 1 O and 5 F, Fe1, Fe2 and Fe6 each share edges with 2 Fe, and corners with 8 Fe (Fe–O/F–Fe 122 to 141°). Through their 6 F, Fe3 to Fe5 each share edges with 2 Fe, and corners with 8 Fe (Fe–F–Fe 122 to 141°).", "Another structure of this formula, one from the Materials Project in space group Cm, lies 1 meV per atom below the crystal, which counts as a tie, and has nearly the same volume.", "Occupations of the d shells' natural orbitals, out of 1 for each spin, with U = 2.5 eV on Fe: Fe1, majority 1.00 × 2, 0.99 × 3 and minority 0.27, 0.17, 0.16, 0.11, 0.05; Fe2, majority 1.00 × 3, 0.99 × 2 and minority 0.98, 0.10, 0.06, 0.04, 0.02; Fe3, majority 1.00 × 4, 0.99 and minority 0.99, 0.10, 0.06, 0.03 × 2; Fe4, majority 1.00 × 3, 0.99 × 2 and minority 0.99, 0.10, 0.06, 0.03 × 2. Other sites are left out.", "The electrons with a U may settle in several states, and this is the lowest that a search found in this cell.", "Whether the band gap is direct is left open, since the calculated cell is nearly 3 copies of a smaller one, whose bands it folds together."]}, "run_times": {"relaxation_and_ground_state": ["The learned potential PET-OMat, first guess at the structure, which DFT may not use (18 atoms): 11 s on 4 vCPUs (AMD EPYC).", "r²SCAN+U single point, 56 runs (spin-polarised): from 12 s (18 atoms, 48 k-points, light settings) to 3.0 min (36 atoms, 98 k-points) on 16 vCPUs, summing to 29 min.", "r²SCAN+U single point, 3 runs (18 atoms, light settings): from 16 s (48 k-points) to 25 s (24 k-points, spin-polarised) on 4 vCPUs (AMD EPYC), summing to 59 s.", "r²SCAN+U search for the lowest filling of the orbitals, 2 runs (18 atoms, 12 k-points, spin-polarised, light settings): 34 s to 5.6 min each on 4 vCPUs (AMD EPYC).", "r²SCAN+U relaxation, 4 runs (spin-polarised): from 33 s (18 atoms, 48 k-points, 6 steps) to 2.2 min (36 atoms, 24 k-points, 7 steps) on 16 vCPUs (AMD EPYC), summing to 4.6 min.", "r²SCAN+U single point with band energies, 2 runs (18 atoms, 196 k-points, spin-polarised): 52 s (bands at 47 k-points) and 67 s (bands at 155 k-points) on 16 vCPUs (AMD EPYC).", "Together these used 9.9 vCPU-hours."]}}